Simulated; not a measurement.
{"formula": "Ca2NiCu4Ga3", "space_group": "P-4m2", "property": "orbital make-up of the electronic states", "method": {"name": "r²SCAN, with Löwdin's projections of the states", "program": "our DFT code", "known_error": "In our tests on 61 crystals, our DFT code and VASP agreed within 0.05 eV on a centre and 1 point on a share nine times in ten, but another choice of orbitals often changes a share by 10 to 60% of itself, and typically moves a centre by 0.1 eV, or by 0.3 for an early metal's d and 0.7 for a metal's p."}, "notes": ["Our DFT code projects the states on free atoms' orbitals, made orthogonal by Löwdin's method, and our own script averages over energy, so counts and shares are approximate.", "A shell's centre is the mean energy of the middle 80% of its filled states, over all its element's atoms, and its marks are the means around their 10% and 90% points. Its count includes its share of the bonds, so a formally empty shell has one too.", "Energies are from the Fermi level, and states are counted down to −12 eV, or −17 for Ga 4s and Ga 4p. A shell may have gaps between its marks, so its centre is a mean and needn't be a level. Weight in a distant band can pull a mark far out, and the centre too.", "Densities of states are of both spins, and are converged to about 5%, except beside narrow peaks and in dips. Those at the Fermi level are averaged over about 0.1 eV, so beside a steep edge they take in its tail.", "The rest of the states lies in shells that aren't named, such as most elements' outer s, or in no orbital, as between the atoms. Most metals' empty p shells aren't projected on, so their neighbours' counts and shares take in part of that weight.", "The empty d shell of Ca is projected on for the shares, and not for the counts.", "The d shell of Ca is wide enough to take in part of the neighbours' states, so its weight at the Fermi level can be too high."], "structure": {"cell": {"a": 4.022, "c": 10.367}, "sites": [["Ca", "2g", 0, 0.5, 0.2442], ["Ni", "1a", 0, 0, 0], ["Cu", "1c", 0.5, 0.5, 0.5], ["Cu", "1d", 0, 0, 0.5], ["Cu", "2g", 0, 0.5, 0.868], ["Ga", "1b", 0.5, 0.5, 0], ["Ga", "2g", 0, 0.5, 0.6329]], "relaxed_in": "r²SCAN", "starting_structure": "a calculated one from the Alexandria database"}, "values": {"filled_shells": {"Ni 3d": {"electrons_per_atom": 9.0, "centre_eV": -1.31, "lower_mark_eV": -3.0, "upper_mark_eV": -0.5}, "Cu 3d": {"electrons_per_atom": 9.7, "centre_eV": -3.31, "lower_mark_eV": -4.0, "upper_mark_eV": -2.4}, "Ga 4s": {"electrons_per_atom": 1.5, "centre_eV": -6.5, "lower_mark_eV": -8.5, "upper_mark_eV": -1.7}, "Ga 4p": {"electrons_per_atom": 2.8, "centre_eV": -2.63, "lower_mark_eV": -5.2, "upper_mark_eV": -0.4}}, "states_at_the_fermi_level_per_eV_per_atom": 0.47, "mean_states_per_eV_per_atom_in_ranges_from_the_fermi_level": {"−1.5 to 0 eV": 0.83, "−0.3 to 0 eV": 0.53, "0 to 0.3 eV": 0.48, "0 to 1.5 eV": 0.43}, "shares_at_the_fermi_level_percent": {"Ga 4p": 42, "Ni 3d": 17, "Ca 3d": 15, "Cu 3d": 10, "Ga 4s": 4, "the rest": 12}, "states_at_the_fermi_level_per_eV_per_atom_of_its_element": {"Ca 3d": 0.35, "Ni 3d": 0.77, "Cu 3d": 0.12, "Ga 4s": 0.062, "Ga 4p": 0.65}}, "ground_state": {"method": "r²SCAN", "program": "our DFT code", "energy_above_hull_meV_per_atom": 97, "magnetic_order": "none"}, "notes_on_the_results": {"notes": ["Within 1.5 eV of the Fermi level the density of states, per eV and atom and averaged over about 0.1 eV, is highest (1.35) at −1.35 eV. It stays above half of that from −1.78 to −0.78 eV, which reaches beyond those 1.5 eV. Within 1.5 eV of the Fermi level it is lowest (0.34) at the upper end of that range."]}, "run_times": {"this_property": ["Our DFT code, r²SCAN single point with density of states, 2 runs (10 atoms, 324 k-points, 1,792-point k-mesh for the density of states): 35 to 38 s each on 16 vCPUs.", "Of these, the runs added for the analysis of the shells (methods run: r²SCAN) used 9.3 vCPU-minutes.", "Of these, the runs added for the analysis of the Fermi level (methods run: r²SCAN) used 10 vCPU-minutes.", "A calculation may also rest on runs that weren't added for it."]}}